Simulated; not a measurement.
{"formula": "FeCoNi4", "space_group": "P2_1/m", "property": "magnetocrystalline anisotropy and orbital moments", "method": {"name": "r²SCAN with spin–orbit coupling, in the projected form, by second variation, summed by tetrahedra, without the spins' canting", "program": "dft", "known_error": "On 20 ferromagnetic metals in our tests, given their measured structures and orders, it had the measured easy direction for 16 and the anisotropy constant within a factor of two for 10, but another order can reverse its sign. r²SCAN has no unique form for spins that can tilt. On 60 random magnets with small cells, in the DFT code but with smearing, older PAW data and coarser k-meshes, the spin–orbit part in its multicollinear form, which we trust less, differed from the projected form's by a median of 21%, and had the other sign for 6."}, "notes": ["The anisotropy field is 2K/M, the magnetic hardness is √(K/μ₀M²), and the bound on the energy product is for a coercivity as large as that field.", "The anisotropy is for 0 K, and includes the dipolar energy. We haven't tested the orbital moments against measurements.", "An element's sites are numbered as they come in the structure.", "The remaining notes are on the crystal's structure and ground state.", "r²SCAN puts the magnetic metals Cr, Fe and Co too low in energy beside many of their compounds, so one that has been made can seem unstable, most of all where that element is among its competing phases.", "r²SCAN can give a metal moments that are too large, or that the real one lacks, and can choose the wrong order."], "values": {"anisotropy_constant_MJ_per_m3": 0.19, "anisotropy_energy_meV_per_magnetic_atom": 0.012, "easy_axis": "[1 0 −4]", "hard_axis": "b", "direction_is_clear_of_the_k_point_error": true, "anisotropy_field_T": 0.34, "magnetic_hardness_parameter": 0.35, "bound_on_the_energy_product_kJ_per_m3": 279, "spin_magnetisation_T": 1.37, "orbital_moments_μB": {"spins along [1 0 −4]": {"Fe": 0.052, "Co": 0.082, "Ni1": 0.049, "Ni2": 0.051, "Ni3": 0.046}, "spins along [1 0 0.12]": {"Fe": 0.053, "Co": 0.076, "Ni1": 0.055, "Ni2": 0.044, "Ni3": 0.044}}}, "structure": {"cell": {"a": 4.303, "b": 4.939, "c": 6.075, "beta": 90.17}, "sites": [["Fe", "2e", 0.1675, 0.25, 0.6663], ["Co", "2a", 0, 0, 0], ["Ni", "2e", 0.504, 0.25, 0.004], ["Ni", "2e", 0.8312, 0.25, 0.3384], ["Ni", "4f", 0.3326, 0.0028, 0.33]], "relaxed_in": "r²SCAN", "starting_structure": "a calculated one from the Alexandria database"}, "ground_state": {"method": "r²SCAN", "program": "dft", "energy_above_hull_meV_per_atom": 47, "magnetic_order": "ferromagnetic"}, "notes_on_the_results": {"notes": ["Spin–orbit coupling is added to the collinear state by second variation. In r²SCAN the spin moments within atomic spheres are Fe 3.08, Co 1.95, Ni1 0.78, Ni2 0.77, Ni3 0.77 μB. The magnetic atoms are taken to be those of Fe, Co, Ni1, Ni2 and Ni3.", "The easiest direction is [1 0 −4]. Spins along [1 0 0.12] cost 0.0124 meV per magnetic atom more, and along b, the hardest, 0.0429. The barrier between the first two is K = 0.185 MJ/m³, to within about 0.027 from the k-points and how they are summed.", "In meV per magnetic atom, the energy along [1 0 0.12] less that along [1 0 −4] is made of +0.0036 from spin–orbit coupling in second variation with smearing, +0.0037 from removing the smearing and +0.0051 from the dipolar fields between the atoms (without a sample's shape). Half the change in each element's spin–orbit energy is Fe −0.0012, Co +0.0020, Ni +0.0021. That splits what two elements cause together equally between them, and would add up to the first part if second order were exact. The shares leave out what removing the smearing adds, so they are at best a rough guide to which element causes the anisotropy.", "Orbital moments are means over a site's atoms, projected on orthogonalised (Löwdin) atomic orbitals, in second variation, and positive where parallel to the atom's spin.", "The dipolar part is summed over the spin density of the run without spin–orbit coupling. It leaves out each atom's field on itself, taking an atom to be all the points that lie nearest to it.", "In its projected form, r²SCAN sees the spin density only along the direction that is being tested, so a tilt of the spins away from that direction has no exchange field. Symmetry lets the spins cant when they lie along some of these directions. The projected form leaves out the energy of that canting, which can exceed the whole anisotropy, and reverse its sign.", "The finest k-mesh has 2,304 points. The directions' energies are summed on it by tetrahedra, which have no smearing but converge more slowly with the k-mesh. The density, the spin and orbital moments and the elements' shares have a Gaussian smearing of 0.1 eV. The PAW data and the cutoff, of 561 eV, are the defaults of the DFT code."]}, "run_times": {"this_property": ["r²SCAN single point (12 atoms, 288 k-points, spin-polarised): 42 s on 8 vCPUs (Intel Xeon).", "NumPy and SciPy, dipolar sum over the spin density: 4 s on 8 vCPUs (Intel Xeon).", "r²SCAN single point with force-theorem magnetic anisotropy, continued from the converged state (12 atoms, 288 k-points, 2,304-point k-mesh for the non-self-consistent bands, spin-polarised): 7.3 min on 8 vCPUs (Intel Xeon).", "Together these used 64 vCPU-minutes."]}}